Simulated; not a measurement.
{"material": "I4/mmm In(101) on P4mm PbTiO₃(100)", "family": "metals on semiconductors and insulators", "design": {"substrate": "PbTiO3", "film": "In", "fit": 1}, "method": "One abrupt interface between two stoichiometric slabs in vacuum, at 0 K, with the film strained to the substrate. Indices are on the axes of each space group's standard setting. Each crystal was relaxed beforehand in r²SCAN+rVV10 in VASP. The learned potential PET-MAD ranked its faces and endings, and with D3 chose the arrangement, and but for magnetic metals and some other magnets set the film's thinning and inner displacements and each slab's far face, which DFT holds as they are. r²SCAN+rVV10 in our DFT code (PAW, 480 eV, dipole correction) relaxed up to 6 Å on each side of the interface, and the same atoms of each slab alone, for up to three pairs of endings. The values are those of the pair with the highest work of separation less the cost of its two cuts, which is the potential's less what the bare slabs gain in DFT. Band edges are those of the unstrained bulk crystals in HSE06, plus any spin–orbit shift from r²SCAN in VASP, lined up by the atoms' potentials in each slab's middle, and followed to the interface along any field there.", "check_against_measurements": {"summary": "The barriers were compared with published measurements on 249 pairs, whatever face was measured and with a pair's two barriers related by its measured gap, and were 0.45 eV off for electrons and 0.53 for holes (root mean square), with the largest misses on wide gaps. Their differences between two substrates under one metal beat predicting none, though for electrons only narrowly without the gaps of over 5 eV, but those between two metals on one substrate didn't: they were 0.44 eV off against 0.38, though 70% of those measured at 0.2 eV or more had the right sign. The works were compared with those of 62 pairs, mostly from liquid drops on ceramics or glass and then raised by 28% (the median by which the solid metals' calculated surface energies exceed their liquids' measured surface tensions), and were 0.76 J/m² too high on average, most of all on nitrides, SiC and diamond, and their differences were worse than predicting none (1.04 against 0.54 J/m²). The dipole is unchecked. Where two metals' barriers were calculated to differ by 0.65 eV or more, the measured difference was typically a third of that, so a ranking of metals is the calculation's, and may not hold in real contacts. The 25 electron barriers that were calculated at 0.6 eV or less, with 1.5 eV or more for holes, were 0.5 eV too low on average. About a fifth of the library was added after this comparison: most of its magnets, ordered alloys and semimetals, every crystal of over 24 atoms, and those with Pr, Nd or a noble gas. Eleven electron barriers with those metals, seven of them Cr's, were then 0.77 eV off, or 0.43 without Cr on BN, which was 2.2 eV too low. Three more were stopped unfinished.", "properties": {"electron barrier": {"bar": "missed, with an error in a change of substrate of 0.63 eV, against a bar of 0.40 and 1.31 for predicting no change", "least_change_taken_as_resolved": "0.65 eV"}, "hole barrier": {"bar": "missed, with an error in a change of substrate of 0.80 eV, against a bar of 0.40 and 1.71 for predicting no change", "least_change_taken_as_resolved": "0.8 eV"}}, "failed": {"a barrier's change between two metals on one substrate": "an error of 0.44 eV, against a bar of 0.40 and 0.38 for predicting no change", "work of separation": "an error in a change of 1.04 J/m², against a bar of 0.45 and 0.54 for predicting no change"}}, "warnings": ["Nothing tests how far the two crystals would react in time, or whether this interface could be grown. Other faces, endings or oxygen contents can give very different values."], "caution": "Some of these results are doubtful; see the notes after them.", "substrate": {"formula": "PbTiO3", "space_group": "P4mm", "face": "(100)", "cells_in_the_ending": 1, "outer_planes_before_relaxing": "TiO₂, PbO at 1.9 Å", "on_the_relaxed_bare_face": "each element's outermost atom lies at a depth of 0.0 Å for O, 0.2 Å for Ti and 1.8 Å for Pb", "hse06_gap_eV": 2.86, "r2scan_rvv10_gap_without_spin_orbit_coupling_eV": 2.0, "spin_orbit_coupling_included": true, "bare_ionisation_energy_eV": 6.12, "bare_electron_affinity_eV": 3.27}, "film": {"formula": "In", "space_group": "I4/mmm", "face": "(101)", "cells_in_the_ending": 1, "outer_planes_before_relaxing": "In, In at 2.7 Å", "note": "The lattice lengths are the unstrained crystal's, and the bare levels the strained film's.", "bare_work_function_eV": 4.01}, "fit": "5 cells of In(101) on 3 of PbTiO₃(100), with [13-1] along [011], in 48.3 Å² and 100 atoms; the film is strained by +4.0% and −2.5% in the plane and −0.7% along its normal", "values": {"electron_barrier_eV": 0.41, "hole_barrier_eV": 2.44, "work_of_separation_J_per_m2": 0.65, "shortest_distance_across_A": 2.44, "interface_dipole_eV": 0.34}, "standard_errors": {"electron_barrier_eV": 0.2, "hole_barrier_eV": 0.2, "interface_dipole_eV": 0.2}, "definitions": {"electron_barrier_eV": "The substrate's conduction edge less the Fermi level.", "hole_barrier_eV": "The Fermi level less the substrate's valence edge.", "work_of_separation_J_per_m2": "The energy to part the interface into two relaxed slabs, with the film still strained.", "shortest_distance_across_A": "The shortest distance between an atom of the substrate and one of the film.", "interface_dipole_eV": "How far joining raises the film's levels against the substrate's, from where a common vacuum level puts them.", "standard_errors": "Rough allowances for tied endings, a field in a slab, charge in r²SCAN's bands or a semimetal's gap on the k-mesh. They aren't statistical, and leave out the method's own error."}, "search": ["the learned potential PET-MAD, with D3's dispersion, relaxed 32 placings of 2 pairs of endings, and has a work of separation of 0.59 J/m² for this one", "PbTiO₃ ends, before relaxing and in one cell of its face, in TiO₂, PbO at 1.9 Å"], "other_endings": ["in the same DFT with PbTiO₃ ending in PbO, TiO₂ at 1.9 Å, which ranks 0.11 J/m² behind: electron barrier 0.66 eV, hole barrier 2.20 eV, dipole +1.08 eV and work of separation 0.55 J/m², with a bare ionisation energy of 5.13 eV for PbTiO₃ and In–O nearest across (its joined cell's furthest atom, of In, moved 0.98 Å)"], "bonding": "shortest distance across 2.44 Å (In–O, the film's atom first); contacts within 1.17 times their covalent radii and 0.7 Å of both atoms' shortest: In–Ti 8.3 per nm² at 3.13–3.23 Å", "structure": {"cell_A": [[3.895, 4.133, 0.0], [-7.791, 4.133, 0.0], [0.0, 0.0, 44.8]], "symbols": "Pb O Ti O O Pb O Ti O O Pb O Ti O O Pb O Ti O O Pb O Ti O O Pb O Ti O O Pb O Ti O O Pb O Ti O O Pb O Ti O O Pb O Ti O O Pb O Ti O O Pb O Ti O O Pb O Ti O O Pb O Ti O O Pb O Ti O O In In In In In In In In In In In In In In In In In In In In In In In In In", "substrate_atoms": 75, "positions_from_the_learned_potential_A": [[-3.89, 3.96, 7.04], [-1.95, 6.71, 7.03], [-1.94, 6.35, 8.88], [-1.95, 4.57, 8.89], [-3.9, 6.71, 8.91], [-3.89, 4.12, 10.9], [-1.95, 6.69, 10.88], [-1.95, 6.36, 12.81], [-1.95, 4.58, 12.81], [-3.9, 6.68, 12.81], [-3.9, 4.15, 14.76], [-1.95, 6.68, 14.76], [-1.95, 6.36, 16.71], [-1.95, 4.58, 16.71], [-3.9, 6.68, 16.71], [-3.9, 4.15, 18.66], [-1.95, 6.68, 18.66], [-1.95, 6.37, 20.57], [-1.94, 4.6, 20.6], [-3.9, 6.68, 20.61], [-3.83, 4.18, 22.61], [-1.99, 6.64, 22.55], [-1.91, 6.44, 24.4], [-1.97, 4.66, 24.63], [-3.92, 6.71, 24.57], [-3.89, 8.09, 7.04], [1.95, 2.58, 7.03], [1.95, 2.21, 8.88], [-5.85, 4.57, 8.89], [-0.0, 2.58, 8.91], [-3.89, 8.25, 10.9], [1.94, 2.56, 10.88], [1.95, 2.23, 12.81], [-5.84, 4.58, 12.81], [0.0, 2.54, 12.81], [0.0, 0.02, 14.76], [1.95, 2.54, 14.76], [1.95, 2.23, 16.71], [-5.84, 4.58, 16.71], [0.0, 2.54, 16.71], [0.0, 0.02, 18.66], [1.95, 2.54, 18.66], [1.95, 2.21, 20.57], [-5.85, 4.58, 20.6], [0.01, 2.56, 20.6], [-0.01, 0.05, 22.58], [1.93, 2.51, 22.54], [1.97, 2.21, 24.39], [-5.78, 4.56, 24.44], [0.01, 2.45, 24.61], [0.01, 3.96, 7.04], [-1.95, 2.58, 7.03], [-1.94, 2.21, 8.88], [1.94, 4.57, 8.89], [-3.9, 2.58, 8.91], [0.01, 4.12, 10.9], [-1.95, 2.56, 10.88], [-1.95, 2.23, 12.81], [1.95, 4.58, 12.81], [-3.9, 2.54, 12.81], [-0.0, 4.15, 14.76], [-1.95, 2.54, 14.76], [-1.95, 2.23, 16.71], [1.95, 4.58, 16.71], [-3.9, 2.54, 16.71], [-0.0, 4.15, 18.66], [-1.95, 2.54, 18.66], [-1.94, 2.25, 20.58], [1.95, 4.6, 20.64], [-3.89, 2.56, 20.64], [0.01, 4.19, 22.6], [-1.9, 2.59, 22.56], [-1.96, 2.17, 24.43], [1.92, 4.56, 24.38], [-3.88, 2.5, 24.45], [-3.11, 2.03, 37.77], [-1.87, 3.61, 35.1], [-1.4, 1.81, 32.5], [-3.32, 2.59, 29.93], [-5.24, 4.04, 27.02], [3.12, 3.68, 37.77], [0.47, 1.13, 35.1], [-2.96, 7.59, 32.5], [2.95, 4.18, 29.83], [0.97, 5.35, 27.28], [-2.33, 5.33, 37.77], [-4.99, 2.78, 35.1], [-0.62, 5.11, 32.5], [-2.5, 5.85, 29.79], [-4.23, 7.11, 26.96], [0.0, 2.85, 37.77], [1.25, 4.43, 35.1], [1.71, 2.64, 32.5], [-0.16, 3.32, 29.9], [-2.14, 4.42, 26.98], [-5.45, 4.51, 37.77], [-4.21, 6.09, 35.1], [-3.74, 4.29, 32.5], [-5.63, 5.02, 29.91], [0.17, 2.21, 26.98]], "relaxed_positions_A": [[-3.89, 3.96, 7.04], [-1.95, 6.71, 7.03], [-1.94, 6.35, 8.88], [-1.95, 4.57, 8.89], [-3.9, 6.71, 8.91], [-3.89, 4.12, 10.9], [-1.95, 6.69, 10.88], [-1.95, 6.36, 12.81], [-1.95, 4.58, 12.81], [-3.9, 6.68, 12.81], [-3.9, 4.15, 14.76], [-1.95, 6.68, 14.76], [-1.95, 6.36, 16.71], [-1.95, 4.58, 16.71], [-3.9, 6.68, 16.71], [-3.9, 4.15, 18.66], [-1.95, 6.68, 18.66], [-1.94, 6.37, 20.58], [-1.94, 4.59, 20.59], [-3.9, 6.68, 20.6], [-3.86, 4.19, 22.64], [-1.97, 6.66, 22.55], [-1.91, 6.42, 24.4], [-1.96, 4.63, 24.59], [-3.9, 6.69, 24.56], [-3.89, 8.09, 7.04], [1.95, 2.58, 7.03], [1.95, 2.21, 8.88], [-5.85, 4.57, 8.89], [-0.0, 2.58, 8.91], [-3.89, 8.25, 10.9], [1.94, 2.56, 10.88], [1.95, 2.23, 12.81], [-5.84, 4.58, 12.81], [0.0, 2.54, 12.81], [0.0, 0.02, 14.76], [1.95, 2.54, 14.76], [1.95, 2.23, 16.71], [-5.84, 4.58, 16.71], [0.0, 2.54, 16.71], [0.0, 0.02, 18.66], [1.95, 2.54, 18.66], [1.95, 2.22, 20.57], [-5.84, 4.58, 20.6], [0.01, 2.55, 20.6], [-0.01, 0.05, 22.61], [1.94, 2.53, 22.54], [1.96, 2.22, 24.39], [-5.79, 4.57, 24.45], [0.01, 2.45, 24.58], [0.01, 3.96, 7.04], [-1.95, 2.58, 7.03], [-1.94, 2.21, 8.88], [1.94, 4.57, 8.89], [-3.9, 2.58, 8.91], [0.01, 4.12, 10.9], [-1.95, 2.56, 10.88], [-1.95, 2.23, 12.81], [1.95, 4.58, 12.81], [-3.9, 2.54, 12.81], [0.0, 4.15, 14.76], [-1.95, 2.54, 14.76], [-1.95, 2.23, 16.71], [1.95, 4.58, 16.71], [-3.9, 2.54, 16.71], [0.0, 4.15, 18.66], [-1.95, 2.54, 18.66], [-1.94, 2.24, 20.59], [1.95, 4.6, 20.63], [-3.89, 2.55, 20.63], [0.01, 4.19, 22.63], [-1.91, 2.58, 22.56], [-1.95, 2.18, 24.41], [1.92, 4.55, 24.4], [-3.88, 2.5, 24.45], [-3.29, 2.01, 37.84], [-2.05, 3.59, 35.17], [-1.58, 1.79, 32.57], [-3.38, 2.63, 29.96], [-5.15, 3.88, 27.07], [2.94, 3.66, 37.84], [0.29, 1.11, 35.17], [-3.14, 7.57, 32.57], [2.89, 4.21, 29.88], [0.96, 5.32, 27.32], [-2.51, 5.31, 37.84], [-5.16, 2.76, 35.17], [-0.8, 5.09, 32.57], [-2.56, 5.87, 29.85], [-4.24, 7.1, 26.97], [-0.17, 2.83, 37.84], [1.07, 4.41, 35.17], [1.54, 2.62, 32.57], [-0.23, 3.32, 29.95], [-2.08, 4.4, 27.01], [-5.63, 4.49, 37.84], [-4.38, 6.07, 35.17], [-3.92, 4.27, 32.57], [-5.69, 5.06, 29.9], [0.22, 2.13, 27.06]], "largest_force_eV_per_A": 0.029}, "notes_on_the_results": {"known_limit": "Against measurements of liquid metals on crystals with a gap, this method's works of separation did worse than predicting no change. They are those of ideal, clean faces, and can be many times the measured ones, above all on diamond, SiC and nitrides. ", "warnings": ["The Fermi level has reached r²SCAN's own conduction band, whose carriers hold it back, so the barriers are less sure. The edges are read just behind the relaxed atoms.", "The calculated cell of In differs in shape from its measured one by over 5%, so the fit and the strains may not be the real crystal's."]}, "run_times": ["structure search with the learned potential PET-MAD and D3 (100 atoms): 197 s on 16 vCPUs (AMD EPYC).", "r²SCAN+rVV10 potentials and edges of a bulk crystal in our DFT code (5 atoms): 4 s on 16 vCPUs (AMD EPYC).", "HSE06 band edges of a bulk crystal in our DFT code (5 atoms): 10 s on 16 vCPUs (AMD EPYC).", "r²SCAN+rVV10 relaxation of a slab in our DFT code, 5 runs (25 to 100 atoms): 37 to 366 s each on 16 vCPUs (AMD EPYC, Intel Xeon).", "r²SCAN+rVV10 single point of a slab in our DFT code, 5 runs (25 to 100 atoms): 44 to 223 s each on 16 vCPUs (AMD EPYC)."]}